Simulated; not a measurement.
{"material": "amorphous La₂O₃", "defect": "Ti in place of La", "method": "These results are calculated by density functional theory, in the hybrid HSE06 unless a key names another functional. The film is modelled by 6 periodic cells, with no surface, which were chosen from 9 for a low energy and a wide gap. First the learned potential PET-MAD-S 1.6 quenched them from the melt at about 400 K/ps, with springs to keep hot anions from pairing. r²SCAN then aged each by keeping whichever of over 100 local disturbances lowered it, and r²SCAN+rVV10 relaxed it to zero stress. Plain r²SCAN then relaxed its atoms once more. Each site is a random La atom of a cell. The film only relaxes about the defect, and isn't melted or annealed with it, so an impurity that was there during growth may be bonded otherwise. Our plane-wave PAW DFT code relaxed each charge at fixed volume and spin, first in r²SCAN (500 eV) from distorted starts and from the neighbouring charges' structures, and then in HSE06 (450 eV) from the best of those, at Γ. Spin–orbit coupling and zero-point motion are left out. Charged cells have Kumagai and Oba's correction, and vertical levels that of Gake et al., both in our own code, with the film's dielectric constants from perturbation theory in r²SCAN, at Γ in one to three of its cells.", "known_error": "In our tests, mostly on vacancies, H and main-group guests in oxides and nitrides, a site's thermodynamic level in HSE06 moved by 0.05 eV in VASP at the same structures (root mean square), by 0.2 in a cell four times as large, and by 0.2 with 60% more starts, which moved a mean of six sites by 0.1. Most hardly moved, and a few by 1 eV or more. Those starts moved HSE06's vertical levels by 0.4 eV, and formation energies in both HSE06 and r²SCAN by 0.2, apart from two sites in Si₃N₄. Where we compared them, HSE06's gaps of such cells lay from about 1.5 eV under measured ones (SiO₂ and AlN) to about 1 over (Nb₂O₅), so whether a level near an edge is in a real film's gap isn't settled.", "check_against_measurements": "In HSE06, eleven vertical levels in amorphous oxides were 0.9 eV from measured absorption, photoemission and detrapping energies (root mean square), which misses our bar of 0.6, though an absorption also has the attraction that these leave out. The error in a change was 1.2 eV, against 2.1 for predicting none. HSE06's thermodynamic levels in two silicate glasses failed against redox potentials in melts: under 80% of pairs were in order, and changes were worse than predicting none. A melt compensates each charge and these cells don't, and the errors follow the defect's charge, by about 1 eV for each unit.", "definitions": "A level is the Fermi level at which two relaxed charges are equal in energy, whatever barrier lies between them. A vertical level keeps the atoms of its first charge, and has no attraction between electron and hole. Each method's edges are its own highest filled and lowest empty levels of the same cell with nothing added. They can be tail states, and they and the film's own traps can lie on the miscoordinated atoms that a fast quench leaves. U is the level at which a charge gains an electron less that at which it loses one. It is given only at sites where every carrier is on or beside the defect, and the spin on the Ti changes in both steps with no bond between anions made or broken, so its mean needn't be the difference of the mean levels. A carrier counts as spread if under about half of it lies in a sphere of 15 atoms' volume. So small a cell can't hold a shallow, hydrogen-like state. A state with no unpaired electron is spin-restricted. Each method has its own state of each charge, which is the lowest that it found, except that one with a spread carrier has to be 0.7 eV lower to count, and one with a carrier trapped elsewhere 0.5 eV. Charges that weren't tried can be lower, as the film itself can trap further carriers. A bond is any contact within 0.45 Å of the covalent radii's sum that no third atom bridges at over 80°. Formation energies have the Fermi level at the method's own valence edge, and exchange atoms with ω-Ti and double hcp La. They leave out what the glass itself gained, where undoing the defect shows a gain. If the Ti held all the change, its formal valence would be the charge plus 3. An atom's spin or share is that in its Voronoi cell.", "charges_tried": ["+1", "0", "−1"], "site": "6 of 6", "place_angstrom": [5.37, 11.52, 13.13], "bonds_of_the_La_that_was_there_in_r2scan": "O at 2.23, O at 2.41, O at 2.43, O at 2.46, O at 2.58, O at 2.91 Å", "the_host_cells_atoms_by_number_of_bonds_in_r2scan": {"La": {"5": 3, "6": 23, "7": 14, "8": 2}, "O": {"3": 3, "4": 44, "5": 16}}, "structure_before_relaxing_made_from_the_r2scan_host": {"lattice_angstrom": [[11.763, 0.133, 0.508], [0.148, 12.619, -0.641], [0.507, -0.644, 12.442]], "positions_angstrom": {"La1": [4.9, 6.65, 0.11], "La2": [3.25, 6.05, 3.95], "La3": [11.26, 0.66, 9.32], "La4": [10.27, 8.8, 2.62], "La5": [2.39, 3.33, 6.77], "La6": [8.41, 4.09, 10.87], "La7": [2.24, -0.14, 11.68], "La8": [8.56, 5.63, 2.0], "La9": [11.44, 1.19, 5.77], "La10": [11.15, 10.33, 11.17], "La11": [7.39, 9.09, 0.15], "La12": [10.57, 4.49, 8.13], "La13": [5.77, 4.69, 7.75], "La14": [9.02, 0.75, 11.76], "La15": [5.88, 3.0, 1.33], "La16": [10.83, 2.67, 1.48], "La17": [8.22, 11.24, 5.18], "La18": [4.63, 0.29, 8.05], "La19": [3.09, 0.0, 4.68], "La20": [10.42, 10.08, 7.62], "La21": [5.29, 2.91, 4.64], "La22": [7.67, 7.21, 9.2], "La23": [2.41, 2.78, 2.23], "La24": [2.46, 9.59, 0.31], "La25": [1.73, 9.49, 4.25], "La26": [8.2, 12.56, 1.99], "La27": [4.46, 2.84, 10.71], "La28": [0.79, 7.15, 7.1], "La29": [11.17, 6.83, 11.3], "La30": [8.42, 7.64, 5.76], "La31": [1.03, 3.37, 10.28], "La32": [7.15, 10.84, 9.11], "La33": [8.69, 2.94, 4.54], "La34": [11.38, 5.59, 4.7], "La35": [5.13, 8.79, 6.54], "La36": [3.19, 6.36, 9.71], "La37": [1.31, 6.09, 0.81], "La38": [11.7, 11.97, 2.15], "La39": [7.97, 1.79, 7.76], "La40": [2.54, 10.24, 7.99], "La41": [5.28, 9.07, 2.79], "O42": [1.47, 4.91, 2.9], "O43": [10.33, 1.34, 3.71], "O44": [7.55, 0.8, 4.77], "O45": [3.27, 7.17, 1.8], "O46": [4.41, 1.22, 3.04], "O47": [1.11, 7.24, 4.57], "O48": [9.79, 9.48, 5.41], "O49": [9.73, 9.42, 0.28], "O50": [0.74, 4.85, 6.16], "O51": [6.69, 0.79, 0.65], "O52": [1.86, 7.25, 11.5], "O53": [3.02, 7.94, 7.86], "O54": [6.02, 2.31, 9.01], "O55": [9.95, 2.95, 6.5], "O56": [3.56, 10.74, 2.41], "O57": [0.97, 1.09, 1.41], "O58": [6.95, 3.37, 6.25], "O59": [11.13, 8.57, 9.47], "O60": [6.77, 7.31, 1.73], "O61": [8.06, 9.31, 7.71], "O62": [3.36, 11.28, 6.01], "O63": [6.32, 3.8, 12.03], "O64": [1.75, 2.03, 4.67], "O65": [10.68, 6.77, 1.2], "O66": [4.11, 1.57, 6.24], "O67": [8.5, 3.43, 0.53], "O68": [10.13, 4.22, 3.13], "O69": [8.18, 4.81, 8.68], "O70": [12.67, 11.51, 9.62], "O71": [6.72, 9.39, 4.86], "O72": [3.74, 2.07, 0.28], "O73": [3.93, 10.87, 11.56], "O74": [0.88, 9.51, 6.49], "O75": [3.46, 4.86, 11.63], "O76": [0.66, 9.4, 2.09], "O77": [10.22, 12.44, 6.68], "O78": [3.91, 8.33, 4.59], "O79": [7.13, 3.88, 3.13], "O80": [4.99, 10.53, 8.24], "O81": [4.28, 4.15, 2.76], "O82": [9.38, 6.87, 3.82], "O83": [7.45, 9.13, 10.51], "O84": [1.0, 11.84, 3.81], "O85": [10.2, 6.61, 6.96], "O86": [9.74, 0.25, 0.97], "O87": [6.65, 10.83, 1.75], "O88": [8.63, 6.46, 11.32], "O89": [9.62, 11.54, 9.63], "O90": [4.85, 8.98, 0.29], "O91": [0.86, 3.81, 0.19], "O92": [3.5, 4.12, 8.79], "O93": [6.42, 6.92, 7.04], "O94": [0.72, 11.12, -0.45], "O95": [9.54, 11.03, 2.99], "O96": [9.22, 2.01, 9.71], "O97": [11.63, 1.48, 11.48], "O98": [3.16, 1.04, 9.76], "O99": [0.98, 5.73, 9.03], "O100": [10.74, 4.51, 10.67], "O101": [6.94, -0.33, 7.74], "O102": [5.66, 6.17, 9.94], "O103": [4.16, 4.63, 5.79], "O104": [12.28, 2.61, 8.56], "Ti105": [5.37, 11.52, 13.13]}}, "gap_in_hse06_ev": 4.62, "gap_in_r2scan_ev": 3.64, "levels": [{"charges": "+1/0", "above_valence_edge_in_hse06_ev": 3.94, "below_conduction_edge_in_hse06_ev": 0.69, "above_valence_edge_in_r2scan_ev": 3.4}, {"charges": "0/−1", "above_valence_edge_in_hse06_ev": 4.02, "below_conduction_edge_in_hse06_ev": 0.6, "above_valence_edge_in_r2scan_ev": 2.94, "notes_on_hse06": ["Here a carrier lies mainly on the film's atoms beyond the defect's first neighbours at charge −1, in a trap that the film has anyway or that the defect made."]}], "vertical_levels": [{"from_charge": "0", "to_charge": "+1", "above_valence_edge_in_hse06_ev": 2.4, "below_conduction_edge_in_hse06_ev": 2.22}], "gained_by_the_glass_itself_in_hse06_ev": 0.02, "gained_by_the_glass_itself_in_r2scan_ev": 0.02, "states_in_hse06": [{"charge": "+1", "unpaired_electrons": 0, "lowest_of_the_charges_tried_at_fermi_levels": "below 3.94 eV", "formation_energy_in_r2scan_ev": -1.99, "correction_included_in_hse06_ev": -0.04, "bonds_of_the_added_Ti": "O at 1.77, O at 1.88, O at 1.91, O at 2.05, O at 2.10 Å", "unpaired_electrons_tried_in_either_method": [0], "starts": {"HSE06": 1, "r²SCAN": 10}, "largest_force_ev_per_angstrom": 0.012, "relaxed_positions_of_atoms_that_moved_over_0.15_angstrom": {"La2": [3.32, 5.85, 4.06], "La3": [11.15, 0.89, 9.48], "La4": [10.39, 8.87, 2.92], "La7": [2.54, 0.1, 11.83], "La8": [8.71, 5.91, 1.82], "La9": [11.37, 1.07, 5.82], "La10": [11.23, 10.47, 11.07], "La11": [7.62, 9.25, 0.21], "La14": [8.59, 0.57, 11.88], "La15": [5.58, 2.78, 1.29], "La16": [10.73, 2.8, 1.23], "La17": [8.18, 11.15, 5.29], "La20": [10.55, 10.17, 7.64], "La21": [5.41, 2.62, 4.73], "La22": [7.52, 7.08, 9.39], "La23": [2.28, 2.77, 2.43], "La24": [2.46, 9.74, 0.19], "La25": [1.7, 9.43, 4.04], "La26": [8.06, 12.75, 2.19], "La27": [4.54, 3.03, 10.58], "La30": [8.47, 7.6, 5.92], "La31": [1.13, 3.59, 10.24], "La32": [7.14, 10.68, 9.14], "La33": [8.8, 3.05, 4.5], "La35": [5.04, 8.7, 6.63], "La36": [3.29, 6.52, 9.9], "La37": [1.28, 6.32, 0.89], "La38": [11.59, 12.08, 2.01], "La40": [2.44, 10.3, 7.83], "La41": [5.29, 8.96, 2.99], "O44": [7.56, 0.65, 5.13], "O45": [3.55, 7.25, 1.94], "O46": [4.4, 0.85, 2.91], "O47": [0.49, 7.53, 3.5], "O49": [9.82, 9.57, 0.04], "O50": [1.46, 5.32, 5.72], "O51": [6.27, 0.49, 0.85], "O52": [1.62, 7.29, 11.54], "O54": [6.02, 2.37, 8.8], "O56": [3.78, 10.76, 2.35], "O57": [0.84, 1.28, 1.39], "O58": [7.07, 3.41, 6.11], "O60": [6.69, 7.58, 1.68], "O61": [8.19, 9.22, 7.81], "O65": [10.49, 7.05, 1.29], "O67": [8.55, 3.32, 0.35], "O68": [10.04, 4.36, 3.02], "O70": [12.29, 11.43, 9.04], "O72": [3.42, 2.44, 0.31], "O73": [4.37, 11.12, 12.23], "O74": [0.92, 9.35, 6.29], "O76": [0.69, 9.74, 1.86], "O78": [3.77, 8.18, 4.71], "O79": [7.12, 2.53, 3.03], "O81": [4.36, 3.91, 2.95], "O82": [9.17, 6.91, 3.84], "O83": [7.31, 8.99, 10.64], "O85": [10.43, 6.41, 6.73], "O86": [9.56, 0.34, 0.94], "O87": [6.38, 10.85, 1.69], "O88": [8.57, 6.42, 11.52], "O89": [9.45, 11.52, 9.8], "O90": [3.96, 8.4, -0.86], "O91": [0.28, 4.42, 0.05], "O94": [0.96, 11.35, -0.72], "O96": [9.02, 1.88, 9.84], "O97": [12.15, 1.49, 11.48], "O98": [3.47, 0.96, 9.86], "O100": [10.69, 4.52, 10.51], "O101": [6.98, -0.42, 7.88], "O102": [5.73, 5.72, 9.9], "O103": [4.33, 4.48, 5.78], "Ti105": [5.44, 11.35, 13.62]}}, {"charge": "0", "unpaired_electrons": 1, "carriers": "on or beside the defect", "lowest_of_the_charges_tried_at_fermi_levels": "above 3.94 eV and below 4.02 eV", "formation_energy_in_r2scan_ev": 1.41, "bonds_of_the_added_Ti": "O at 1.84, O at 2.00, O at 2.05, O at 2.20, O at 2.29 Å", "atoms_with_most_spin": [{"atom": "Ti105", "spin": 0.88}], "other_minima": [{"uncorrected_energy_over_this_in_hse06_ev": -0.07, "unpaired_electrons": 1, "carriers": "some trapped elsewhere in the film"}], "unpaired_electrons_tried_in_either_method": [1], "starts": {"HSE06": 3, "r²SCAN": 14}, "largest_force_ev_per_angstrom": 0.02, "relaxed_positions_of_atoms_that_moved_over_0.15_angstrom": {"La3": [11.08, 0.77, 9.49], "La4": [10.27, 8.98, 2.64], "La7": [2.48, 0.03, 11.86], "La8": [8.79, 5.87, 1.79], "La14": [8.66, 0.66, 11.92], "La15": [5.53, 2.74, 1.27], "La16": [10.74, 2.77, 1.34], "La21": [5.3, 2.7, 4.68], "La23": [2.27, 2.79, 2.42], "La24": [2.56, 9.74, 0.38], "La26": [8.02, 12.73, 2.17], "La27": [4.48, 2.96, 10.58], "La37": [1.35, 6.24, 0.8], "La38": [11.62, 12.11, 2.12], "O44": [7.7, 0.73, 5.16], "O45": [3.43, 7.02, 1.88], "O46": [4.36, 1.0, 2.95], "O51": [6.35, 0.53, 0.71], "O52": [1.99, 7.37, 11.54], "O54": [5.91, 2.4, 8.77], "O57": [0.86, 1.25, 1.42], "O58": [6.97, 3.48, 6.09], "O62": [3.31, 11.14, 5.95], "O65": [10.68, 6.98, 1.17], "O66": [4.05, 1.43, 6.21], "O67": [8.62, 3.46, 0.41], "O68": [10.01, 4.36, 3.09], "O70": [12.33, 11.37, 9.25], "O72": [3.38, 2.42, 0.27], "O73": [4.21, 11.13, 12.18], "O79": [7.07, 2.52, 3.02], "O81": [4.33, 3.99, 2.9], "O82": [9.42, 7.01, 3.75], "O83": [7.32, 8.99, 10.48], "O86": [9.58, 0.37, 1.03], "O87": [6.46, 10.96, 1.81], "O89": [9.47, 11.55, 9.85], "O91": [0.47, 4.23, 0.09], "O94": [0.86, 11.29, -0.52], "O96": [8.98, 1.9, 9.85], "O97": [11.97, 1.46, 11.51], "O98": [3.37, 0.93, 9.84], "O100": [10.71, 4.54, 10.51], "Ti105": [5.43, 11.37, 13.54]}}, {"charge": "−1", "unpaired_electrons": 2, "carriers": "some trapped elsewhere in the film", "lowest_of_the_charges_tried_at_fermi_levels": "above 4.02 eV", "formation_energy_in_r2scan_ev": 4.35, "correction_included_in_hse06_ev": 0.16, "bonds_of_the_added_Ti": "O at 1.79, O at 1.86, O at 1.93, O at 2.02, O at 2.10 Å", "atoms_with_most_spin": [{"atom": "La14", "spin": 0.25, "from_the_added_atom_angstrom": 4.5, "bonds": "O at 2.30, O at 2.33, O at 2.38, O at 2.47, O at 2.51 Å"}, {"atom": "La32", "spin": 0.18, "from_the_added_atom_angstrom": 4.9, "bonds": "O at 2.27, O at 2.27, O at 2.36, O at 2.49, O at 2.62 Å"}, {"atom": "La8", "spin": 0.16, "from_the_added_atom_angstrom": 7.1, "bonds": "O at 2.26, O at 2.26, O at 2.33, O at 2.62, O at 3.10 Å"}, {"atom": "La33", "spin": 0.1, "from_the_added_atom_angstrom": 6.0, "bonds": "O at 2.29, O at 2.35, O at 2.36, O at 2.40, O at 2.54, O at 2.60 Å"}], "other_minima": [{"uncorrected_energy_over_this_in_hse06_ev": 0.55, "unpaired_electrons": 0}, {"uncorrected_energy_over_this_in_hse06_ev": 0.77, "unpaired_electrons": 2, "carriers": "on or beside the defect"}], "unpaired_electrons_tried_in_either_method": [0, 2], "starts": {"HSE06": 4, "r²SCAN": 20}, "largest_force_ev_per_angstrom": 0.025, "relaxed_positions_of_atoms_that_moved_over_0.15_angstrom": {"La2": [3.37, 5.88, 4.06], "La3": [11.21, 0.88, 9.43], "La4": [10.47, 8.87, 2.89], "La7": [2.66, 0.04, 11.8], "La8": [8.67, 5.96, 1.9], "La9": [11.11, 1.0, 5.58], "La10": [11.27, 10.45, 11.03], "La11": [7.64, 9.35, 0.19], "La14": [8.55, 0.49, 11.75], "La15": [5.65, 2.73, 1.28], "La16": [10.67, 2.69, 1.26], "La19": [2.88, 0.04, 4.68], "La21": [5.29, 2.72, 4.68], "La22": [7.52, 7.07, 9.42], "La23": [2.16, 2.93, 2.18], "La24": [2.59, 9.71, 0.18], "La25": [1.75, 9.46, 4.02], "La26": [8.24, 12.8, 2.16], "La27": [4.64, 3.0, 10.57], "La31": [1.19, 3.5, 10.37], "La32": [7.09, 10.69, 9.07], "La33": [8.72, 3.18, 4.52], "La35": [5.05, 8.66, 6.64], "La36": [3.29, 6.46, 9.88], "La37": [1.32, 6.33, 0.91], "La38": [11.67, 12.01, 1.87], "La39": [8.0, 1.67, 7.67], "La40": [2.44, 10.3, 7.78], "La41": [5.33, 8.95, 3.01], "O42": [1.58, 5.02, 2.9], "O43": [10.22, 1.45, 3.42], "O44": [8.22, 0.74, 5.27], "O45": [3.52, 7.31, 1.89], "O46": [4.41, 0.84, 2.97], "O47": [0.5, 7.58, 3.54], "O49": [9.88, 9.56, 0.1], "O50": [1.43, 5.33, 5.75], "O51": [6.35, 0.42, 1.02], "O52": [1.67, 7.23, 11.51], "O54": [5.97, 2.39, 8.69], "O56": [3.8, 10.72, 2.4], "O60": [6.73, 7.69, 1.59], "O61": [8.21, 9.2, 7.77], "O64": [1.5, 1.99, 4.73], "O65": [10.6, 6.97, 1.28], "O67": [8.45, 3.16, 0.39], "O68": [10.02, 4.4, 2.99], "O69": [8.38, 4.86, 8.74], "O70": [12.34, 11.41, 9.06], "O71": [6.65, 9.27, 4.96], "O72": [3.48, 2.43, 0.26], "O73": [4.46, 11.1, 12.3], "O74": [0.92, 9.34, 6.27], "O76": [0.8, 9.69, 1.79], "O78": [3.76, 8.21, 4.73], "O79": [7.08, 2.37, 3.15], "O81": [4.26, 3.86, 2.89], "O82": [9.29, 7.01, 3.81], "O83": [7.34, 9.04, 10.61], "O84": [0.89, 11.78, 3.64], "O85": [10.41, 6.39, 6.74], "O86": [9.58, 0.19, 0.86], "O87": [6.44, 10.83, 1.83], "O88": [8.6, 6.45, 11.51], "O90": [4.03, 8.38, -0.95], "O91": [0.64, 4.1, 0.36], "O93": [6.41, 6.93, 7.22], "O94": [1.06, 11.28, -0.8], "O96": [9.11, 1.91, 9.81], "O97": [12.12, 1.47, 11.48], "O98": [3.36, 1.05, 9.8], "O102": [5.75, 5.65, 9.91], "O103": [4.26, 4.51, 5.8], "O104": [12.3, 2.8, 8.66], "Ti105": [5.53, 11.35, 13.71]}}]}